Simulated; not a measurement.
{"formula": "Ca2CrO4(IO3)2·H2O", "space_group": "P2_1/c", "property": "spin–orbit splittings at the band edges", "method": {"name": "r²SCAN with spin–orbit coupling", "program": "dft", "known_error": "In our tests on 11 semiconductors with no atom heavier than tellurium, r²SCAN's split-off energies were typically 5% under the measured ones (in Carrier and Wei, arXiv:cond-mat/0403409), while its gaps are usually too narrow, and its spin splittings have had only one test against measurement (Sakano et al., arXiv:1205.3005)."}, "notes": ["The bands, and so the gap, were made self-consistent with spin–orbit coupling, with no atom moved.", "The crystal has an inversion, which with time reversal keeps every level twofold, so no band's spins are split.", "Coordinates of k are in the reciprocal axes of the conventional cell.", "The remaining notes are on the crystal's structure and ground state.", "In a chromate or an alkali metal's vanadate, the gap in r²SCAN can be too wide, as four were by 15 to 23% in our tests."], "values": {"r²SCAN_gap_without_the_coupling_eV": 3.15, "r²SCAN_gap_with_the_coupling_eV": 3.15, "valence_top_at": "near k = (0.42, 0.25, 0.08)", "conduction_bottom_at": "near k = (0.33, 0.33, −0.17)", "valence_spin_splitting_meV": 0, "valence_spin_splitting_coefficient_α_eV_Å": 0, "conduction_spin_splitting_meV": 0, "conduction_spin_splitting_coefficient_α_eV_Å": 0}, "structure": {"cell": {"a": 10.089, "b": 7.262, "c": 13.987, "beta": 106.86}, "sites": [["Ca", "4e", 0.1018, 0.2414, 0.013], ["Ca", "4e", 0.3004, 0.0871, 0.2955], ["Cr", "4e", 0.4302, 0.2064, 0.5786], ["H", "4e", 0.4024, 0.0163, 0.863], ["H", "4e", 0.4244, 0.0638, 0.7605], ["I", "4e", 0.0521, 0.7043, 0.2727], ["I", "4e", 0.2581, 0.7398, 0.0755], ["O", "4e", 0.0477, 0.1935, 0.8431], ["O", "4e", 0.0937, 0.187, 0.1763], ["O", "4e", 0.1268, 0.5897, 0.8399], ["O", "4e", 0.1321, 0.5574, 0.0644], ["O", "4e", 0.1329, 0.5918, 0.5057], ["O", "4e", 0.274, 0.7001, 0.7039], ["O", "4e", 0.3209, 0.1572, 0.4694], ["O", "4e", 0.348, 0.1559, 0.1347], ["O", "4e", 0.3991, 0.1176, 0.8167], ["O", "4e", 0.4297, 0.699, 0.432], ["O", "4e", 0.4671, 0.0128, 0.6452]], "relaxed_in": "r²SCAN", "starting_structure": "a calculated one from the Materials Project"}, "ground_state": {"method": "r²SCAN", "program": "dft", "energy_above_hull_meV_per_atom": 3, "magnetic_order": "none"}, "notes_on_the_results": {"notes": ["Without the coupling, neither edge is a threefold level that lies clear of the other bands, so no split-off energy is given."]}, "run_times": {"this_property": ["r²SCAN+SOC single point with band energies (72 atoms, 12 k-points, with a search for the band edges over many further k-points): 1.9 min on 16 vCPUs (Intel Xeon)."]}}